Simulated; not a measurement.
{"formula": "Na3Tl3CdCl8", "space_group": "R-3m", "property": "band gap", "method": {"name": "HSE06, without phonons or spin–orbit coupling, but for the values that name the coupling", "program": "dft", "known_error": "In our tests on ten halides of Tl or Pb, HSE06 without spin–orbit coupling missed the measured gap by 0.3 eV on average, either way."}, "notes": ["The change that spin–orbit coupling makes to the gap is from HSE06 made self-consistent with it.", "In our tests on five halides of Tl or Pb, HSE06's gap with the coupling was 0.4 to 1.0 eV narrower than the measured one.", "Coordinates of k are in the reciprocal axes of the conventional cell."], "structure": {"cell": {"a": 8.033, "c": 22.168}, "sites": [["Na", "9d", 0.5, 0, 0.5], ["Tl", "9e", 0.5, 0, 0], ["Cd", "3b", 0, 0, 0.5], ["Cl", "6c", 0, 0, 0.2361], ["Cl", "18h", 0.1584, 0.8416, 0.5667]], "relaxed_in": "r²SCAN+rVV10", "starting_structure": "a calculated one from the Alexandria database"}, "values": {"band_gap_eV": 3.83, "gap_type": "indirect", "valence_top_at": "zone-boundary point k = (0, 0, 1.5)", "conduction_bottom_at": "Γ", "least_direct_gap_eV": 4.28, "least_direct_gap_at": "zone-boundary point k = (0, 0, 1.5)", "band_gap_with_spin_orbit_eV": 3.67, "least_direct_gap_with_spin_orbit_eV": 4.09}, "ground_state": {"method": "r²SCAN+rVV10", "program": "dft", "energy_above_hull_meV_per_atom": 37, "band_gap_eV": 3.26, "band_gap_with_spin_orbit_eV": 3.09, "magnetic_order": "none"}, "run_times": {"this_property": ["HSE06 single point with band energies (15 atoms, 16 k-points, bands at 2 k-points): 22 s on 16 vCPUs (Intel Xeon).", "HSE06 single point (15 atoms, 2×2×2 k-mesh): 5 s on 16 vCPUs (AMD EPYC).", "HSE06+SOC single point (15 atoms, 2×2×2 k-mesh): 29 s on 16 vCPUs (Intel Xeon).", "Together these used 15 vCPU-minutes."]}}